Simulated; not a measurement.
{"formula": "MgNi4Cu", "space_group": "F-43m", "property": "vacancy", "of": {"defect": "Ni vacancy", "charge": 0}, "method": {"name": "r²SCAN supercell, relaxed in a fixed cell", "program": "dft", "known_error": "In 25 pure metals the vacancy's energy was 0.3 eV from the measured one on average and up to 1.1 eV off; no alloy or metallic compound was checked, and of magnetic compounds only two oxides, whose O vacancies were 0.3 and 0.9 eV too high."}, "notes": ["It is in a ferromagnetic supercell of 48 atoms that repeats every 9.3 Å."], "caution": "Some of these results are doubtful; see the notes after them.", "values": {"formation_energy_with_its_atom_put_in_its_element_eV": 0.99, "the_same_with_no_atom_moved_eV": 1.05, "element_as": "ferromagnetic fcc Ni (space group Fm-3m)", "change_of_net_moment_muB": 0.0}, "structure": {"cell": {"a": 6.607}, "sites": [["Mg", "4a", 0, 0, 0], ["Ni", "16e", 0.6247, 0.6247, 0.6247], ["Cu", "4c", 0.25, 0.25, 0.25]], "relaxed_in": "r²SCAN", "starting_structure": "a calculated one from the Alexandria database"}, "ground_state": {"method": "r²SCAN", "program": "dft", "energy_above_hull_meV_per_atom": 87, "magnetic_order": "ferromagnetic", "kind_of_order_is_decided_in_this_method": false}, "notes_on_the_results": {"notes": ["Relaxing moves the nearest atoms: 6 Ni by 0.04 Å inwards on average; 3 Cu by 0.06 Å outwards; 3 Mg by 0.02 Å inwards.", "A learned potential (PET-OMat) gave DFT its first guess, and found no other low minimum by pushing the atoms around this vacancy.", "The crystal lies above a mixture that has elemental Ni, so Ni's chemical potential in it may be above the element's, which would raise the energy by as much.", "The remaining notes are on the crystal's structure and ground state.", "The magnetic order is undecided, since the lowest states are too close to rank with confidence. DFT often gives a metal weak moments that the real one lacks, so this one's may not be real."]}, "run_times": {"this_property": ["The learned potential PET-OMat, relaxations of a supercell with a vacancy (47 atoms, 1 defect position): 31 s on 16 vCPUs (AMD EPYC).", "r²SCAN relaxation in a fixed cell, 3 runs (3×3×3 k-mesh, spin-polarised, 4 steps): from 35 s to 2.3 min (both of those: 48 atoms) on 16 vCPUs, summing to 4.0 min.", "r²SCAN single point, 3 runs (6 atoms, spin-polarised): from 4 s (6×6×6 k-mesh) to 12 s (12×12×12 k-mesh) on 4 vCPUs (AMD EPYC), summing to 20 s.", "r²SCAN single point, 2 runs (47 atoms, spin-polarised): 1.9 min (3×3×3 k-mesh) and 1.9 min (6×6×6 k-mesh) on 16 vCPUs.", "Together these used 2.2 vCPU-hours.", "Its runs, timed or not, include those on the perfect crystal, but not any shared ones behind its element's energy."]}}